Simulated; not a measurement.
{"formula": "AuSeO3", "space_group": "P-1", "property": "Seebeck coefficient against doping and temperature", "of": {"carriers": "electrons"}, "method": {"name": "Boltzmann equation at a constant relaxation time, on HSE06's bands with spin–orbit coupling, as our own script fitted them to its levels and r²SCAN's", "program": "The DFT code and BoltzTraP2 26.3.1", "known_error": "In our only tests with gaps over 1 eV in r²SCAN, on three oxides and TiCoSb, whose gaps reach 2.2 eV, it fell short of all 14 measured coefficients, typically by a third."}, "notes": ["BoltzTraP2 interpolated the bands from 281 k-points that symmetry leaves distinct, and misses further points near the edges by about 1 meV.", "Each mass is that of one parabolic band with as many electrons and the same conductivity or Seebeck coefficient.", "The values without an axis are for grains of all orientations side by side. In so low a symmetry the axes are the conductivity's principal ones, which are found anew at each doping and temperature.", "While one sign of carrier conducts, the coefficient depends on how the relaxation time changes with energy, and not on its length. The second set of values has scattering in proportion to the density of states, which in doped crystals missed measurements by more, nearly always falling short, and sometimes had the wrong sign.", "Doping only moves the Fermi level in the static crystal's bands, which is crude at 10²¹ per cm³. Phonon drag and polarons are left out, and whether the crystal can be so doped or so heated isn't calculated.", "The remaining notes are on the crystal's structure and ground state.", "In our tests on compounds of Rh, Ir, Pd, Pt or Au with oxygen or a halogen, the gap in r²SCAN+rVV10 was typically 30 to 50% narrower than HSE06's, which may itself be too wide.", "With spin–orbit coupling a gap in r²SCAN+rVV10 is usually too narrow, so it needn't be nearer the real one than the gap without."], "caution": "Some of these results are doubtful; see the notes after them.", "values": {"net_doping_per_cm3": [1e+18, 1e+19, 1e+20, 1e+21], "seebeck_coefficient_microvolt_per_K": {"300 K": [-644, -447, -258, -119], "600 K": [-754, -556, -359, -172], "900 K": [-787, -589, -390, -192]}, "seebeck_coefficient_with_scattering_by_density_of_states_microvolt_per_K": {"300 K": [-559, -361, -171, -21], "600 K": [-670, -472, -276, -97], "900 K": [-730, -531, -334, -144]}, "seebeck_coefficient_by_axis_microvolt_per_K": {"best conducting": {"300 K": [-649, -452, -263, -128], "600 K": [-761, -563, -366, -179], "900 K": [-793, -594, -396, -197]}, "second": {"300 K": [-637, -440, -249, -96], "600 K": [-733, -535, -338, -148], "900 K": [-768, -570, -372, -173]}, "third": {"300 K": [-637, -440, -252, -136], "600 K": [-769, -571, -375, -192], "900 K": [-805, -606, -408, -211]}}, "conductivity_over_relaxation_time_1e18_per_ohm_m_s": {"300 K": [0.012, 0.12, 1.1, 8.4], "600 K": [0.0071, 0.071, 0.7, 5.9], "900 K": [0.005, 0.049, 0.49, 4.4]}, "conductivity_over_relaxation_time_by_axis_1e18_per_ohm_m_s": {"best conducting": {"300 K": [0.022, 0.22, 2.1, 17], "600 K": [0.014, 0.14, 1.4, 12], "900 K": [0.01, 0.1, 1.0, 9.1]}, "second": {"300 K": [0.011, 0.11, 1.1, 7.1], "600 K": [0.006, 0.06, 0.59, 4.6], "900 K": [0.0038, 0.038, 0.37, 3.2]}, "third": {"300 K": [0.0019, 0.019, 0.18, 1.3], "600 K": [0.0012, 0.012, 0.12, 1.1], "900 K": [0.00092, 0.0092, 0.091, 0.84]}}, "fermi_level_above_the_conduction_band_bottom_eV": {"300 K": [-0.13, -0.07, 0.0, 0.08], "600 K": [-0.33, -0.21, -0.09, 0.04], "900 K": [-0.56, -0.38, -0.2, -0.01]}, "conductivity_mass_in_electron_masses": {"300 K": [2.4, 2.4, 2.5, 3.4], "600 K": [3.9, 4.0, 4.0, 4.7], "900 K": [5.7, 5.7, 5.8, 6.5]}, "seebeck_mass_in_electron_masses": {"300 K": [3.2, 3.2, 3.4, 4.5], "600 K": [3.8, 3.8, 3.8, 3.7], "900 K": [3.2, 3.2, 3.2, 3.0]}, "highest_power_factor_over_relaxation_time_1e10_W_per_m_K2_s": {"300 K": 12, "600 K": 18, "900 K": 16}, "doping_at_that_power_factor_per_cm3": {"300 K": 1e+21, "600 K": 9e+20, "900 K": 1e+21}, "seebeck_coefficient_at_that_power_factor_microvolt_per_K": {"300 K": -119, "600 K": -181, "900 K": -196}, "gap_of_these_bands_eV": 2.17}, "structure": {"cell": {"a": 4.481, "b": 4.754, "c": 7.35, "alpha": 80.81, "beta": 79.92, "gamma": 87.64}, "sites": [["Au", "1a", 0, 0, 0], ["Au", "1b", 0, 0, 0.5], ["Se", "2i", 0.4573, 0.6063, 0.2477], ["O", "2i", 0.1781, 0.6284, 0.1081], ["O", "2i", 0.265, 0.663, 0.4571], ["O", "2i", 0.3893, 0.0554, 0.8208]], "relaxed_in": "r²SCAN+rVV10", "starting_structure": "a calculated one from the Alexandria database"}, "ground_state": {"method": "r²SCAN+rVV10", "program": "dft", "energy_above_hull_meV_per_atom": 33, "magnetic_order": "none"}, "notes_on_the_results": {"notes": ["The bands are r²SCAN's, corrected by a fit to HSE06's own levels at 50 k-points. Near the edges the fit misses a point that is left out of it by about 3 meV, on average.", "The bands have a gap of 2.17 eV, against a gap of 1.25 eV in r²SCAN with spin–orbit coupling.", "Within 0.3 eV of their bottom, the conduction bands have minima at the zone-boundary point k = (0, 0.5, 0.5) (one valley). Here k is in the reciprocal axes of the conventional cell. Valleys with a barrier of under 15 meV between them count as one.", "The highest power factor is sought among the dopings of 10¹⁷ to 10²¹ per cm³ that give the coefficient the carriers' own sign, and leave the Fermi level within 0.5 eV of the gap. At 300 K it is still rising at one of those limits.", "The remaining notes are on the crystal's structure and ground state.", "The crystal's relaxation moved far from the starting structure.", "Learned potentials relaxed some other structures of this formula and put them higher, and DFT didn't calculate them, so one may still be lower."]}, "run_times": {"this_property": ["r²SCAN single point (10 atoms, 72 k-points): 12 s on 4 vCPUs (AMD EPYC).", "r²SCAN single point (10 atoms, 280 k-points): 10 s on 16 vCPUs (AMD EPYC).", "r²SCAN single point with band energies (10 atoms, 72 k-points, bands at 239 k-points): 7 s on 16 vCPUs (AMD EPYC).", "r²SCAN single point with band energies (10 atoms, 72 k-points, bands at 67 k-points): 24 s on 4 vCPUs (AMD EPYC).", "r²SCAN+SOC single point with band energies, 5 runs (10 atoms, 72 k-points): from 10 s (bands at 14 k-points) to 33 s (bands at 91 k-points) on 16 vCPUs, summing to 1.8 min.", "Gaussian-process model of a hybrid's correction to the bands, 3 runs: 1 to 2 s each on 4 vCPUs (AMD EPYC), summing to 4 s.", "HSE06+SOC single point with band energies, 2 runs (10 atoms, 24 k-points, light settings): 70 s (bands at 20 k-points) and 95 s (bands at 16 k-points) on 16 vCPUs (Intel Xeon).", "BoltzTraP2, band interpolation and Boltzmann transport (10 atoms, 4 bands, 281 irreducible k-points): 5 s on 4 vCPUs (AMD EPYC).", "BoltzTraP2, band interpolation and search for valleys (10 atoms, 4 bands, 281 irreducible k-points): 3 s on 4 vCPUs (AMD EPYC).", "Together these used 80 vCPU-minutes."]}}